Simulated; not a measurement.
{"formula": "Sr8PtAu2N", "space_group": "P2/m", "property": "Bader charges", "method": {"name": "r²SCAN, with Bader's analysis of the density", "program": "our DFT code", "known_error": "In our tests on over 100 crystals, our DFT code's and VASP's mean charges of an element differed by 0.01 e in the median, and by about 0.3 e at most, in perchlorates, where our DFT code's match a calculation with all the electrons."}, "notes": ["Sites are numbered by element in the order of the structure's list, and are given only where an element's atoms differ by 0.05 e or more.", "A Bader charge is not an oxidation state: in a salt it's usually smaller, and in an alloy it also counts how the atoms share the space.", "Our own script averages the atoms' charges, and gives any maximum of the density on a bond between two like atoms of a non-metal or metalloid to those atoms.", "Electrons between the atoms, as in an electride, count as an atom's unless the density has a maximum there.", "The values leave out spin–orbit coupling."], "values": {"mean_charges_e": {"Sr": 1.1, "Pt": -2.47, "Au": -2.14, "N": -2.08}, "charges_of_unlike_sites_e": {"Sr1": 1.18, "Sr2": 0.98, "Sr3": 1.12}, "mean_basin_volumes_Å3": {"Sr": 29.4, "Pt": 58.6, "Au": 58.5, "N": 24.9}}, "structure": {"cell": {"a": 7.044, "b": 8.598, "c": 7.191, "beta": 90.93}, "sites": [["Sr", "2m", 0.2762, 0, 0.6802], ["Sr", "2n", 0.2364, 0.5, 0.7248], ["Sr", "4o", 0.2052, 0.2725, 0.1676], ["Pt", "1a", 0, 0, 0], ["Au", "2l", 0.5, 0.276, 0.5], ["N", "1b", 0, 0.5, 0]], "relaxed_in": "r²SCAN", "starting_structure": "a calculated one from the Alexandria database"}, "ground_state": {"method": "r²SCAN", "program": "our DFT code", "energy_above_hull_meV_per_atom": 52, "magnetic_order": "none"}, "run_times": {"this_property": ["Our DFT code, r²SCAN single point with Bader charges (12 atoms, 200 k-points): 32 s on 16 vCPUs (Intel Xeon)."]}}